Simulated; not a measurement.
{"formula": "CeCdTl", "space_group": "P6_3/mmc", "property": "orbital make-up of the electronic states", "method": {"name": "r²SCAN, with Löwdin's projections of the states", "program": "our DFT code", "known_error": "In our tests on 61 crystals, our DFT code and VASP agreed within 0.05 eV on a centre and 1 point on a share nine times in ten, but another choice of orbitals often changes a share by 10 to 60% of itself, and typically moves a centre by 0.1 eV, or by 0.3 for an early metal's d and 0.7 for a metal's p."}, "notes": ["Our DFT code projects the states on free atoms' orbitals, made orthogonal by Löwdin's method, and our own script averages over energy, so counts and shares are approximate.", "A shell's centre is the mean energy of the middle 80% of its filled states, over all its element's atoms, and its marks are the means around their 10% and 90% points. Its count includes its share of the bonds, so a formally empty shell has one too.", "In our tests against measurement (in arXiv:1505.05245 and arXiv:2007.11150), r²SCAN put the d states of Zn and Cd 1.6 to 3.2 eV too high.", "Energies are from the Fermi level, and states are counted down to −12 eV, or −17 for Ce 5d, Cd 4d, Tl 6s and Tl 6p. A shell may have gaps between its marks, so its centre is a mean and needn't be a level. Weight in a distant band can pull a mark far out, and the centre too.", "Densities of states are of both spins, and are converged to about 5%, except beside narrow peaks and in dips. Those at the Fermi level are averaged over about 0.1 eV, so beside a steep edge they take in its tail.", "The rest of the states lies in shells that aren't named, such as most elements' outer s, or in no orbital, as between the atoms. Most metals' empty p shells aren't projected on, so their neighbours' counts and shares take in part of that weight.", "The d shell of Ce is wide enough to take in part of the neighbours' states, so its weight in the filled states and at the Fermi level can be too high.", "These states are calculated without spin–orbit coupling, which would split Ce 4f and Tl 6p.", "The remaining notes are on the crystal's structure and ground state.", "r²SCAN leaves the 4f electron of trivalent Ce at the Fermi level, which can make an insulator a metal. A partly filled 4f shell has several states in r²SCAN, and a calculation can end in one that is up to 0.1 eV per atom above the lowest.", "r²SCAN can give a metal moments that are too large, or that the real one lacks, and can choose the wrong order."], "structure": {"cell": {"a": 5.023, "c": 7.497}, "sites": [["Ce", "2a", 0, 0, 0], ["Cd", "2c", "1/3", "2/3", 0.25], ["Tl", "2d", "1/3", "2/3", 0.75]], "relaxed_in": "r²SCAN", "starting_structure": "a calculated one from the Materials Project"}, "values": {"filled_shells": {"Ce 5d": {"electrons_per_atom": 2.2, "centre_eV": -1.87, "lower_mark_eV": -6.5, "upper_mark_eV": -0.2}, "Ce 4f": {"electrons_per_atom": 1.2, "centre_eV": -0.58, "lower_mark_eV": -1.0, "upper_mark_eV": -0.3}, "Cd 4d": {"electrons_per_atom": 9.9, "centre_eV": -9.14, "lower_mark_eV": -9.4, "upper_mark_eV": -9.0}, "Tl 6s": {"electrons_per_atom": 1.4, "centre_eV": -6.81, "lower_mark_eV": -8.8, "upper_mark_eV": -3.9}, "Tl 6p": {"electrons_per_atom": 2.7, "centre_eV": -1.75, "lower_mark_eV": -4.5, "upper_mark_eV": -0.4}}, "states_at_the_fermi_level_per_eV_per_atom": 0.53, "mean_states_per_eV_per_atom_in_ranges_from_the_fermi_level": {"−1.5 to 0 eV": 0.92, "−0.3 to 0 eV": 0.69, "0 to 0.3 eV": 0.44, "0 to 1.5 eV": 2.41}, "shares_at_the_fermi_level_percent": {"Ce 5d": 42, "Tl 6p": 28, "Ce 4f": 22, "Cd 4d": 1, "Tl 6s": 1, "the rest": 7}, "states_at_the_fermi_level_per_eV_per_atom_of_its_element": {"Ce 5d": 0.67, "Ce 4f": 0.35, "Cd 4d": 0.014, "Tl 6s": 0.013, "Tl 6p": 0.45}}, "ground_state": {"method": "r²SCAN", "program": "our DFT code", "energy_above_hull_meV_per_atom": 45, "magnetic_order": "antiferromagnetic"}, "notes_on_the_results": {"notes": ["Within 1.5 eV of the Fermi level the density of states, per eV and atom and averaged over about 0.1 eV, is highest (6.57) at +1.45 eV. Within 1.5 eV of the Fermi level it is lowest (0.38) at +0.10 eV.", "The remaining notes are on the crystal's structure and ground state.", "The crystal lies 45 meV per atom above another structure of this formula, one from OQMD in space group P6_3mc."]}, "run_times": {"this_property": ["Our DFT code, r²SCAN single point with density of states (12 atoms, 140 k-points, 936-point k-mesh for the density of states, spin-polarised): 72 s on 16 vCPUs (AMD EPYC)."]}}